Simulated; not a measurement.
{"fragment": "N2O", "formula": "N2O", "covered_by": "CH2CHCH2*, 3 in the cell, or 2.9 a nm²", "face": "Ir(111)", "about": "Part of a network of reactions for the thermal atomic layer deposition of Ir on itself. The slab was cut from the crystal at rev-vdW-DF2's lattice (a = 3.859 Å), and is 11.1 Å thick, with its lowest 67% of atoms held. In rev-vdW-DF2's tests of this slab with Cl, CO and an adatom, a finer k-mesh than the energies' moved an energy of adsorption by up to 0.02 eV (1.0%), a wider cell (where the site was the same) by 0.05 eV (2.3%), and more held layers by 0.06 eV (2.9%), where the percentages are of those energies' mean size.", "method": "Plane-wave PAW DFT in our DFT code. rev-vdW-DF2 made the structures and vibrations, from starts that learned potentials proposed, and r²SCAN+rVV10, optB88-vdW and RPBE are single points on those structures. optB88-vdW is close kin to rev-vdW-DF2, so their agreement shows little. RPBE has no dispersion, so it binds large fragments too weakly, to the slab and to each other. A star marks what is adsorbed. Energies are electronic, with no zero-point energy unless they say so. PET-MAD ran with D3 dispersion. The slab is Ir96, with its lowest 64 atoms held, in a cell of 1.03 nm² by 27.5 Å, with a dipole correction. Its k-mesh is 2×2 shifted for structures and 3×3 shifted for energies, which are extrapolated from a Gaussian smearing of 0.2 eV. Each energy had a search for lower electronic states. rev-vdW-DF2's also tested for a magnet, and the other methods have spin only where it found one. In a bond or a structure the slab's atoms are marked (s) and the layer's (l), and z is from the slab's highest atom under the layer alone. Atoms count as bonded within 1.22 times the sum of their covalent radii plus 0.1 Å, and hollows of different stacking aren't told apart. Wavenumbers are with the slab held still, so by the reduced mass the stretch of a bond to one of its atoms is too low, by up to about half where that atom is much the lighter. The layer is held still too, so the stretch of a heavy atom's bond to one of its light atoms can be several times too low. The layer's copies are spectators, and whatever the equation names is added to them. Every structure has that same count, which stay whole on the slab but are arranged anew, and its energy is taken against the layer alone, as its own search arranged it, which needn't be the lowest way. What is added can squeeze the spectators into the rest of a small cell, which can cost more than on a wide face at this coverage. Only a metal atom that is added, bare or in a complex, may bond to spectators, and not if one of its ligands is their like. Any other bond to one counts as another species, and so as another step. Whether such a layer would form, or last at a process's temperature, isn't tested here.", "the_layer_alone_in_rev-vdW-DF2": {"copies_by_their_bonds": {"C to 1 Ir (×3)": 3}}, "known_errors": ["Against 9 binding energies of H, O and small molecules on Ru, Rh and Ir, derived from measurements, the mean absolute error was 0.33 eV (29% of the mean size) in rev-vdW-DF2, 0.49 (43%) in r²SCAN+rVV10, 0.33 (29%) in optB88-vdW and 0.29 (25%) in RPBE. In rev-vdW-DF2, all of them were too strong. RPBE's error is mostly that of NH₃ and two alkanes, which it binds too weakly or not at all. In rev-vdW-DF2, 7 differences between them of over 0.2 eV (0.61 on average) were 25% off, and 100% had the right sign. So rev-vdW-DF2 missed our pass mark (0.2 eV and 25%, with differences under 50% off and 85% right in sign). Trends between faces are barely tested. No measured case had a halogen, a precursor or a large ligand, or was on Mo or a compound.", "That check is of clean faces. Among spectators only two values were checked, water's binding among O on Ru and CO's barrier to burning among O on Rh (with 0.44 of a layer, against the measured 0.5), and the mean absolute error was 0.18 eV (20% of the mean size) in rev-vdW-DF2, 0.33 (37%) in r²SCAN+rVV10, 0.18 (21%) in optB88-vdW and 0.27 (30%) in RPBE. These are too few for a pass.", "A lower arrangement may exist. A fragment that is no step's reactant has seldom had such a start.", "Of 161 random states and tops on covered faces, a search twice as long from another seed found one lower by over 0.1 eV for 29 (18%), by 1.12 eV at most, and only a higher one for 25. It found one for 1 of the 2 that had none.", "In 14 random cases with no spin in the narrower cells, VASP's r²SCAN+rVV10 gave the saddles' heights over their two ends within 0.008 eV of this program's on average (1.0% of their mean size), and 0.04 eV at worst."], "search": "The learned potential PET-MAD relaxed 56 starts, and then 32 changes to the lowest. The starts brought the free molecule down onto the layer or into a hole in it, or took its poses from the clean face, so a lower form may lie behind a barrier. Another learned potential relaxed the lowest again. DFT relaxed 8 of the proposed structures. The given state is from one that was taken from the path of a step.", "reaction": "N2O(g) → N2O*", "its_energy_eV": {"covered": {"rev-vdW-DF2": -0.98, "r²SCAN+rVV10": -1.23, "optB88-vdW": -0.99, "RPBE": 0.27, "range": "1.50 eV, 173% of their mean size (0.25 eV without RPBE)", "signs": "differ, but only by RPBE's"}, "clean": {"rev-vdW-DF2": -0.56, "r²SCAN+rVV10": -0.74, "optB88-vdW": -0.59, "RPBE": 0.26}}, "rise_from_the_clean_face_eV": {"rev-vdW-DF2": -0.42, "r²SCAN+rVV10": -0.48, "optB88-vdW": -0.4, "RPBE": 0.01, "range": "0.49 eV, 150% of their mean size (0.08 eV without RPBE)", "signs": "too near zero to tell"}, "entrance": "PET-MAD pressed the molecule through the layer onto the slab and lifted it off in several ways, and DFT relaxed only the highest point of the lowest one or two, with the height of its centre held and springs that keep its bonds from stretching far, which can raise it. A point whose layer then moved by over 0.8 Å is passed over, so the easiest way in may be lower. It lay 2.0 Å from the slab, and at -0.11 eV against the free molecule in rev-vdW-DF2. So no clear barrier over the gas was seen, but the potential may hide one further in. The layer moved by up to 0.6 Å in that relaxation, so a point further in may lie higher.", "in_rev-vdW-DF2": {"bonded": "N to 1 Ir; O to 1 Ir", "bonded_on_the_clean_face": "N to 1 Ir; O to 1 Ir", "bonds_to_the_slab_Å": {"N1–Ir(s)": [2.0], "O3–Ir(s)": [2.04]}, "own_bonds_Å": {"N1–N2": 1.21, "N2–O3": 1.39}, "bader_charge_e": -0.83, "bader_charges_e": {"N1": -0.34, "N2": 0.1, "O3": -0.59}, "work_function_eV": {"the_layer_alone": 4.14, "with_it": 4.64}, "wavenumbers_cm-1": "121 189 205 352 414 432 549 719 1513", "to_the_nearest_spectators_Å": ["O3–H(l) 2.19", "O3–H(l) 2.35", "N1–H(l) 2.47"], "structure_Å": "N1 0.00 0.00 1.83; N2 -0.54 -0.88 2.48; O3 -1.14 -1.97 1.86; Ir(s) 0.17 0.20 -0.15; Ir(s) -1.21 -2.12 -0.17; H(l) -3.26 -2.11 2.41; H(l) 0.98 -2.95 2.16; H(l) -0.16 2.44 2.16"}, "run_times": ["a search for a fragment's layers with the learned potential PET-MAD (152 atoms): 3,305 s on 16 vCPUs (AMD EPYC).", "anneals by molecular dynamics, and relaxations with a learned potential, and not DFT (120 atoms): 92 s on one shared H100.", "relaxations with a learned potential, and not DFT, 2 runs (120 to 123 atoms): 2 s each on one shared H100.", "rev-vdW-DF2 relaxation of a slab in our DFT code, 13 runs (120 to 123 atoms): 75 to 341 s each on 16 vCPUs (AMD EPYC, Intel Xeon).", "rev-vdW-DF2 single point on a slab in our DFT code, with a search for lower electronic states, 5 runs (120 to 123 atoms): 62 to 919 s each on 16 vCPUs (AMD EPYC).", "a search for a fragment's poses with the learned potential PET-MAD (99 atoms): 608 s on 16 vCPUs (AMD EPYC).", "a search for a fragment's poses among spectators with the learned potential PET-MAD, 2 runs (123 atoms): 774 to 794 s each on 16 vCPUs (AMD EPYC, Intel Xeon).", "r²SCAN+rVV10 single point on a slab in our DFT code, with a search for lower electronic states, 3 runs (120 to 123 atoms): 332 to 398 s each on 16 vCPUs (AMD EPYC, Intel Xeon).", "optB88-vdW single point on a slab in our DFT code, with a search for lower electronic states, 3 runs (120 to 123 atoms): 81 to 337 s each on 16 vCPUs (AMD EPYC, Intel Xeon).", "RPBE single point on a slab in our DFT code, with a search for lower electronic states, 3 runs (120 to 123 atoms): 82 to 97 s each on 16 vCPUs (AMD EPYC).", "rev-vdW-DF2 force constants of an adsorbate by finite differences in our DFT code (123 atoms): 629 s on 16 vCPUs (Intel Xeon).", "rev-vdW-DF2 relaxation with a molecule's height held in our DFT code, with the learned potential PET-MAD choosing the steps, 2 runs (123 atoms): 246 to 373 s each on 16 vCPUs (AMD EPYC)."]}